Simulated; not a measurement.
{"formula": "ScNiRhPd", "space_group": "Pmmm", "property": "magnetocrystalline anisotropy and orbital moments", "method": {"name": "r²SCAN with spin–orbit coupling, in the projected form, by second variation, summed by tetrahedra", "program": "dft", "known_error": "On 20 ferromagnetic metals in our tests, given their measured structures and orders, it had the measured easy direction for 16 and the anisotropy constant within a factor of two for 10, but another order can reverse its sign. r²SCAN has no unique form for spins that can tilt. On 60 random magnets with small cells, in the DFT code but with smearing, older PAW data and coarser k-meshes, the spin–orbit part in its multicollinear form, which we trust less, differed from the projected form's by a median of 21%, and had the other sign for 6. In the projected form, second variation came within 10% of self-consistent runs for 56 of the 58 of those that had both."}, "notes": ["The anisotropy field is 2K/M, the magnetic hardness is √(K/μ₀M²), and the bound on the energy product is for a coercivity as large as that field.", "The anisotropy is for 0 K, and includes the dipolar energy. We haven't tested the orbital moments against measurements.", "The remaining notes are on the crystal's structure and ground state.", "r²SCAN can give a metal moments that are too large, or that the real one lacks, and can choose the wrong order."], "values": {"anisotropy_constant_MJ_per_m3": 0.22, "anisotropy_energy_meV_per_magnetic_atom": 0.079, "easy_axis": "c", "hard_axis": "b", "direction_is_clear_of_the_k_point_error": true, "anisotropy_field_T": 2.6, "magnetic_hardness_parameter": 2.47, "bound_on_the_energy_product_kJ_per_m3": 9, "spin_magnetisation_T": 0.21, "orbital_moments_μB": {"spins along c": {"Sc": 0.0, "Ni": 0.062, "Rh": 0.029, "Pd": 0.014}, "spins along a": {"Sc": -0.002, "Ni": 0.051, "Rh": 0.033, "Pd": 0.012}}}, "structure": {"cell": {"a": 3.703, "b": 3.891, "c": 4}, "sites": [["Sc", "1a", 0, 0, 0], ["Ni", "1g", 0, 0.5, 0.5], ["Rh", "1f", 0.5, 0.5, 0], ["Pd", "1d", 0.5, 0, 0.5]], "relaxed_in": "r²SCAN", "starting_structure": "a calculated one from the Alexandria database"}, "ground_state": {"method": "r²SCAN", "program": "dft", "energy_above_hull_meV_per_atom": 60, "magnetic_order": "ferromagnetic"}, "notes_on_the_results": {"notes": ["Spin–orbit coupling is added to the collinear state by second variation. In r²SCAN the spin moments within atomic spheres are Sc −0.08, Ni 0.77, Rh 0.35, Pd 0.15 μB. The magnetic atoms are taken to be those of Ni.", "The easiest direction is c. Spins along a cost 0.079 meV per magnetic atom more, and along b, the hardest, 0.082. The barrier between the first two is K = 0.219 MJ/m³, to within about 0.035 from the k-points and how they are summed.", "In meV per magnetic atom, the energy along a less that along c is made of +0.090 from spin–orbit coupling in second variation with smearing, −0.011 from removing the smearing and −0.001 from the dipolar fields between the atoms (without a sample's shape). Half the change in each element's spin–orbit energy is Sc −0.001, Ni −0.058, Rh +0.075, Pd +0.076. That splits what two elements cause together equally between them, and would add up to the first part if second order were exact.", "Orbital moments are means over a site's atoms, projected on orthogonalised (Löwdin) atomic orbitals, in second variation, and positive where parallel to the atom's spin.", "The dipolar part is summed over the spin density of the run without spin–orbit coupling. It leaves out each atom's field on itself, taking an atom to be all the points that lie nearest to it.", "In its projected form, r²SCAN sees the spin density only along the direction that is being tested, so a tilt of the spins away from that direction has no exchange field.", "The finest k-mesh has 5,488 points. The directions' energies are summed on it by tetrahedra, which have no smearing but converge more slowly with the k-mesh. The density, the spin and orbital moments and the elements' shares have a Gaussian smearing of 0.1 eV. The PAW data and the cutoff, of 528 eV, are the defaults of the DFT code."]}, "run_times": {"this_property": ["r²SCAN single point (4 atoms, 686 k-points, spin-polarised): 12 s on 4 vCPUs (Intel Xeon).", "NumPy and SciPy, dipolar sum over the spin density: 1 s on 4 vCPUs (Intel Xeon).", "r²SCAN single point with force-theorem magnetic anisotropy, continued from the converged state (4 atoms, 686 k-points, 5,488-point k-mesh for the non-self-consistent bands, spin-polarised): 90 s on 4 vCPUs (Intel Xeon).", "Together these used 6.9 vCPU-minutes."]}}